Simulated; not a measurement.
{"formula": "Li3Ce2TiSe6", "space_group": "C2/m", "property": "magnetic ground state among collinear orders", "method": {"name": "r²SCAN", "program": "dft", "known_error": "On compounds of Ce, Yb and the actinides in our tests, it told rightly whether a magnet has a net moment or is an antiferromagnet in 29 of 41, and gave moments to 30 of 43 that have no magnetic order. Its competing phases and elements may have used any of our builds. Put on one zero, their energies agreed within 0.13 meV per atom in nine of ten, but about one magnetic run in fifty ended in another state."}, "notes": ["The moments are spins alone, and a site's is that within a sphere whose radius is about 0.4 of its atom's shortest bond.", "r²SCAN leaves the 4f electron of trivalent Ce at the Fermi level, which can make an insulator a metal. A partly filled 4f shell has several states in r²SCAN, and a calculation can end in one that is up to 0.1 eV per atom above the lowest.", "Beside the open 4f shell of trivalent Ce, Eu or Yb, the gap in r²SCAN usually opens at the 4f levels, and was 4 to 8 times too narrow in our tests on five oxides.", "The moment on Ce is the spin alone, without the orbital moment, which opposes the spin and is usually larger."], "caution": "Some of these results are doubtful; see the notes after them.", "structure": {"cell": {"a": 17.839, "b": 4.093, "c": 7.959, "beta": 100.68}, "sites": [["Li", "2a", 0, 0, 0], ["Li", "4i", 0.355, 0, 0.6874], ["Ce", "4i", 0.3347, 0, 0.1834], ["Ti", "2c", 0, 0, 0.5], ["Se", "4i", 0.1507, 0, 0.5482], ["Se", "4i", 0.1634, 0, 0.085], ["Se", "4i", 0.5008, 0, 0.7287]], "relaxed_in": "r²SCAN", "starting_structure": "a calculated one from the Alexandria database"}, "values": {"magnetic_order": "antiferromagnetic", "kind_of_order_is_decided_in_this_method": true, "net_moment_μB_per_formula_unit": 0.0, "site_moments_μB": {"Ce": [1.0, -1.0], "Ti": [0.9, -0.9]}, "list_of_orders": [{"order": "spins opposed in all of the Ti–Ti pairs at 4.06 Å, half of the Ce–Ce pairs at 4.29 Å, half at 6.70 Å and none of the Ce–Ti pairs at 6.91 Å", "energy_meV_per_magnetic_atom": -3.3}, {"order": "spins opposed in all of the Ti–Ti pairs at 4.06 Å, half of the Ce–Ce pairs at 4.29 Å, half at 6.70 Å and all of the Ce–Ti pairs at 6.91 Å", "energy_meV_per_magnetic_atom": -3.2}, {"order": "spins opposed in none of the Ti–Ti pairs at 4.06 Å, none of the Ce–Ce pairs at 4.29 Å and all at 6.70 Å", "energy_meV_per_magnetic_atom": -2.9}, {"order": "the ground state's order (spins opposed in none of the Ti–Ti pairs at 4.06 Å, all of the Ce–Ce pairs at 4.29 Å and none at 6.70 Å)", "energy_meV_per_magnetic_atom": -2.9}, {"order": "parallel spins", "energy_meV_per_magnetic_atom": 0}, {"order": "Ce opposed to Ti (spins opposed in none of the Ti–Ti pairs at 4.06 Å, none of the Ce–Ce pairs at 4.29 Å, none at 6.70 Å and all of the Ce–Ti pairs at 6.91 Å)", "energy_meV_per_magnetic_atom": 9.9}]}, "ground_state": {"method": "r²SCAN", "program": "dft", "energy_above_hull_meV_per_atom": 41}, "notes_on_the_results": {"notes": ["By their coarse meshes of k-points, the list's energies can be several meV off.", "Ti spins are parallel out to 4.09 Å, and opposed in all of the Ti–Ti pairs at 7.96 Å and in none at 8.19 Å. Ce spins are parallel out to 4.09 Å, and opposed in all of the Ce–Ce pairs at 4.31 Å. The spins form alternating (001) layers, 2.5 to 2.9 Å apart.", "This is the lowest state found from 14 collinear starts. The list's distances and energies, per Ce or Ti atom, are from rougher runs with fewer k-points, on the structure to which parallel spins first relaxed. With the two compared states relaxed and with the full k-points, this state lies 46 meV per Ce or Ti atom below the state that parallel spins led to. The order that is lowest in the list has no final run to set against this one, so the pattern of the opposed spins is in doubt. The list leaves out further states, from −2.5 up. In the list, the states at 0 and +9.9 are metals.", "This order ends lower than in the list, after a relaxation that strains the crystal by up to 1.1% and shifts atoms by up to 0.12 Å."]}}